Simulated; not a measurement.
{"formula": "AlSeCl7", "space_group": "P1", "property": "Bader charges", "method": {"name": "r²SCAN+rVV10, with Bader's analysis of the density", "program": "our DFT code", "known_error": "In our tests on over 100 crystals, our DFT code's and VASP's mean charges of an element differed by 0.01 e in the median, and by about 0.3 e at most, in perchlorates, where our DFT code's match a calculation with all the electrons."}, "notes": ["Sites are numbered by element in the order of the structure's list, and are given only where an element's atoms differ by 0.05 e or more.", "A Bader charge is not an oxidation state: in a salt it's usually smaller, and in an alloy it also counts how the atoms share the space.", "Our own script averages the atoms' charges, and gives any maximum of the density on a bond between two like atoms of a non-metal or metalloid to those atoms.", "The remaining notes are on the crystal's structure and ground state.", "In a crystal of molecules, the gap in r²SCAN+rVV10 was typically 35 to 45% narrower than by G₀W₀ in our tests."], "structure": {"cell": {"a": 6.257, "b": 8.141, "c": 9.651, "alpha": 85.5, "beta": 77.42, "gamma": 83.06}, "sites": [["Al", "1a", 0, 0, 0], ["Al", "1a", 0.2617, 0.4316, 0.4375], ["Se", "1a", 0.5825, 0.6006, 0.0083], ["Se", "1a", 0.8029, 0.0383, 0.4824], ["Cl", "1a", 0.0423, 0.2054, 0.8515], ["Cl", "1a", 0.0882, 0.9262, 0.5601], ["Cl", "1a", 0.0865, 0.059, 0.1933], ["Cl", "1a", 0.209, 0.7891, 0.9058], ["Cl", "1a", 0.2732, 0.6359, 0.2784], ["Cl", "1a", 0.3489, 0.5104, 0.6187], ["Cl", "1a", 0.4424, 0.3768, 0.9864], ["Cl", "1a", 0.4715, 0.2214, 0.3441], ["Cl", "1a", 0.5802, 0.0787, 0.6839], ["Cl", "1a", 0.6849, 0.8132, 0.4371], ["Cl", "1a", 0.6633, 0.9411, 0.0493], ["Cl", "1a", 0.7793, 0.6187, 0.7958], ["Cl", "1a", 0.836, 0.502, 0.1216], ["Cl", "1a", 0.9237, 0.3752, 0.4853]], "relaxed_in": "r²SCAN+rVV10", "starting_structure": "a calculated one from the Materials Project"}, "values": {"mean_charges_e": {"Al": 2.46, "Se": 1.35, "Cl": -0.54}, "charges_of_unlike_sites_e": {"Cl1": -0.8, "Cl2": -0.24, "Cl3": -0.77, "Cl4": -0.77, "Cl5": -0.76, "Cl6": -0.81, "Cl7": -0.23, "Cl8": -0.76, "Cl9": -0.23, "Cl10": -0.24, "Cl11": -0.77, "Cl12": -0.23, "Cl13": -0.24, "Cl14": -0.76}, "mean_basin_volumes_Å3": {"Al": 4.5, "Se": 15.0, "Cl": 31.2}}, "ground_state": {"method": "r²SCAN+rVV10", "program": "our DFT code", "energy_above_hull_meV_per_atom": 0, "magnetic_order": "none"}, "run_times": {"this_property": ["Our DFT code, r²SCAN+rVV10 single point with Bader charges (18 atoms, 90 k-points): 31 s on 16 vCPUs (AMD EPYC)."]}}